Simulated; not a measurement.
{"material": "amorphous SiO₂/largely crystalline HfO₂ with an oxide layer of 50% Tc and 50% Yb", "family": "dipole layers between amorphous silica and largely crystalline hafnia", "design": {"dopant": "Tc", "codopant": "Yb", "share": 50}, "added_cations_1e14_per_cm2": {"Tc": 3.63, "Yb": 3.63}, "method": "Learned potentials made this structure. NEP89 quenched the two films, and PET-MAD relaxed them, and then, with every mass set to 25 u, melted the middle of the stack at 5000 K, held it at 3200 K for 4.5 ps, cooled it to 1400 K in 9 ps and then to 100 K, and relaxed it. r²SCAN in VASP at 420 eV (PAW, Γ point, dipole correction) then relaxed it for up to 12 steps, towards 0.12 eV/Å. Atoms tagged 0 stayed where the potentials put them, and those tagged 2 moved as one body. A threshold shift is the vacuum step of a blank, which is the same stack with a layer of HfO₂, less this stack's. The learned potential is poor for open 4f shells, so it melted Lu in place of Yb, and only the DFT relaxation tells the two apart. There Yb is trivalent, with its 4f electrons held in the core, so their levels are left out of the gap. In trials with Tc alone, no chain of bonds joined the silica to the hafnia in 8 of 11 cells. The shift of such a cell is that of two separate faces with the oxide between them, and not of a bonded gate stack. Our DFT code has no PAW file of Eu, Gd or Yb with 4f in the core, so VASP calculated these cells. The undoped ones are our DFT code's.", "check_against_measurements": "This method missed its check: for six elements, differences between mean shifts were 0.32 V off, where 0.25 was allowed and predicting no change gives 0.44. That supports a large change's direction, and not its size. The other quantities are unchecked. No measured shift was compared for Tc. No measured shift was compared for Yb.", "limits": "There is no silicon channel, gate metal or fixed charge, and the layer was put at the interface by hand. The potentials have no explicit long-range electrostatics. PET-MAD's energies favour large dipoles more than r²SCAN's do, so it probably exaggerates differences between layers. The slab's free faces can set its gap. The melt's height is fixed by an assumed volume for each oxide, which the added thickness mostly repeats.", "note": "This is one small glass. Its step scatters from glass to glass by 0.6 to 1.2 V, depending on the layer, so only the mean of many is a prediction. A state's shares are of its weight inside VASP's PAW spheres, and another division would give other shares.", "zero_of_the_shifts": "The blank only adds HfO₂ to HfO₂, which should shift nothing, yet its vacuum step lies 0.26 ± 0.05 V from that of the stack with no layer, for an unknown cause. So the zero of these shifts is unsure by about that much, and those from the blank were mostly more negative than the measured ones.", "r2SCAN": {"vacuum_step_hafnia_less_silica_eV": -1.2, "slab_gap_eV": 0.626, "highest_filled_state_shares": {"O": 0.32, "Si": 0.0, "Hf": 0.02, "Tc": 0.65, "Yb": 0.01}, "lowest_empty_state_shares": {"O": 0.32, "Si": 0.0, "Hf": 0.02, "Tc": 0.64, "Yb": 0.01}, "threshold_shift_V": -0.477, "largest_force_left_eV_per_angstrom": 0.365, "dopants": {"Tc": {"effective_coordination_number": 4.19, "oxygen_bond_angstrom": 1.763, "share_of_its_oxygens_on_Si": 0.06, "share_of_its_oxygens_on_Hf": 0.31}, "Yb": {"effective_coordination_number": 5.13, "oxygen_bond_angstrom": 2.194, "share_of_its_oxygens_on_Si": 0.22, "share_of_its_oxygens_on_Hf": 0.44}}, "Si_O_Si_bridges": 46, "oxygens_on_one_Si": 4, "O_O_bonds": 1}, "structure_from_the_learned_potentials": {"cell_angstrom": [10.5, 10.5, 31.0], "elements": "O O O O Si O O Si Si Si O O Si O O O O Si Si O O O O O Si Si O Si O O O O O Si Si Si O Si Si Si Si O O O O O O Si O O O O O O O O O O Si Si Si O O Si O O Si O O O Si O O O Hf O O Hf O O O Hf O O Hf O Hf Hf O O O O Hf Hf Hf O O O Hf Hf O O O O O O O Hf Hf Hf Hf O O Hf Hf O O O O Hf O O Hf Hf O Hf O Hf O O O Hf O O O O O O Hf O O O O O O O Tc O Tc O Yb O Tc O Yb O O Tc O O O O O Yb O O O O O O O Yb", "tags": "0100101111100111011011101001101010000000011100100110101000010000011011102121121212222122211211122112222222111111122211111211211212121212222212111111111111111111111111111111", "positions_angstrom": [[6.782, 2.084, 7.571], [9.568, 8.417, 10.645], [2.41, 1.189, 8.368], [6.141, 0.869, 5.331], [1.465, 6.377, 12.182], [6.708, 7.78, 6.6], [5.605, 7.255, 12.354], [0.077, 0.915, 13.755], [10.371, 5.138, 9.891], [6.469, 8.508, 11.747], [2.432, 3.049, 11.876], [4.824, 8.987, 5.452], [7.979, 6.825, 7.018], [4.96, 2.076, 12.062], [4.666, 6.071, 10.097], [1.026, 5.994, 10.665], [10.348, 5.186, 8.253], [2.3, 0.438, 9.782], [8.519, 7.388, 9.931], [9.706, 1.882, 7.974], [1.137, 1.204, 10.594], [4.565, 9.428, 16.986], [8.953, 5.86, 10.319], [5.014, 4.557, 7.768], [5.102, 0.739, 11.135], [10.426, 5.354, 6.638], [1.465, 5.712, 6.186], [0.933, 2.584, 11.435], [2.049, 9.374, 9.452], [2.702, 5.34, 8.464], [0.094, 3.633, 10.499], [10.083, 3.88, 6.081], [9.577, 0.935, 15.071], [9.359, 0.531, 8.808], [7.016, 2.098, 5.958], [4.957, 0.007, 6.06], [5.346, 5.989, 5.51], [6.513, 0.741, 8.428], [1.21, 9.049, 8.092], [5.143, 7.518, 6.119], [9.977, 2.309, 6.427], [7.02, 7.858, 10.358], [10.086, 10.09, 12.838], [0.601, 7.437, 12.946], [9.336, 6.486, 6.142], [7.905, 10.429, 8.447], [3.622, 0.505, 10.62], [2.366, 6.455, 7.337], [0.948, 1.643, 6.092], [5.51, 9.81, 11.757], [6.103, 1.109, 9.93], [7.331, 5.355, 7.207], [1.286, 4.969, 13.142], [8.602, 1.874, 5.618], [4.075, 3.55, 9.98], [1.222, 7.476, 7.882], [6.362, 3.542, 5.558], [3.753, 7.246, 6.983], [2.174, 0.802, 6.772], [4.504, 6.215, 11.729], [5.979, 4.816, 6.488], [10.334, 9.829, 8.367], [5.356, 10.391, 7.657], [4.13, 4.898, 9.085], [1.809, 9.721, 6.744], [3.036, 6.765, 12.124], [4.006, 3.324, 11.6], [3.577, 0.885, 5.952], [9.168, 0.49, 10.483], [4.573, 4.681, 12.31], [9.168, 9.724, 11.531], [8.545, 7.534, 8.338], [7.654, 5.643, 23.842], [8.215, 9.011, 17.231], [2.402, 6.762, 24.139], [2.45, 7.042, 22.047], [0.73, 6.155, 15.569], [9.404, 1.51, 24.14], [9.395, 2.109, 21.883], [7.652, 8.169, 23.65], [0.145, 9.933, 20.617], [4.152, 4.178, 25.239], [4.144, 2.922, 23.656], [5.902, 8.134, 25.602], [2.402, 1.513, 24.14], [7.643, 5.248, 18.382], [5.904, 6.76, 24.134], [4.151, 9.427, 25.237], [2.405, 5.328, 25.669], [4.478, 9.331, 19.525], [2.364, 1.688, 22.03], [0.649, 8.168, 23.653], [7.504, 8.325, 21.55], [0.846, 8.215, 21.534], [4.076, 2.88, 21.538], [5.905, 5.326, 25.662], [0.65, 2.919, 23.658], [7.922, 10.009, 20.473], [7.857, 7.076, 16.948], [5.903, 1.511, 24.139], [9.403, 2.883, 25.61], [2.4, 8.135, 25.608], [5.902, 0.075, 25.665], [2.403, 0.077, 25.666], [4.152, 0.396, 23.846], [7.652, 2.919, 23.654], [7.554, 7.299, 19.853], [9.373, 6.082, 19.81], [7.479, 3.167, 21.574], [9.398, 0.932, 20.05], [4.161, 8.106, 21.454], [9.708, 0.579, 18.087], [8.465, 7.204, 15.138], [0.652, 9.424, 25.237], [7.653, 9.423, 25.235], [9.403, 0.073, 25.667], [3.344, 1.188, 16.553], [2.569, 9.429, 21.349], [5.945, 6.931, 21.966], [5.987, 0.457, 20.244], [0.5, 7.372, 19.809], [7.653, 0.394, 23.848], [0.845, 3.213, 21.477], [6.198, 5.674, 19.958], [9.402, 8.132, 25.605], [2.242, 0.456, 20.098], [2.644, 3.895, 20.428], [7.654, 4.177, 25.235], [5.902, 1.709, 21.988], [9.401, 5.326, 25.664], [4.114, 1.415, 20.05], [0.653, 4.175, 25.242], [6.154, 0.614, 18.112], [5.901, 2.886, 25.607], [9.4, 4.366, 14.67], [0.653, 0.392, 23.847], [0.654, 5.641, 23.848], [2.401, 2.886, 25.612], [9.404, 6.76, 24.135], [4.144, 8.171, 23.652], [9.384, 7.301, 21.884], [4.151, 5.645, 23.847], [0.759, 1.888, 19.943], [7.947, 2.794, 17.235], [2.874, 7.445, 17.724], [5.422, 4.261, 18.587], [4.359, 8.063, 18.156], [1.226, 3.379, 15.675], [5.014, 0.749, 16.658], [1.798, 10.205, 18.363], [8.137, 0.554, 16.651], [9.585, 6.789, 17.878], [0.537, 4.663, 14.78], [7.839, 9.176, 12.377], [10.43, 8.822, 18.188], [5.494, 2.641, 16.604], [7.933, 4.963, 20.948], [6.593, 3.909, 17.254], [6.111, 0.415, 15.36], [2.597, 4.357, 21.848], [1.51, 0.615, 14.359], [5.746, 9.484, 21.657], [4.505, 6.886, 19.821], [10.114, 8.267, 14.537], [10.444, 4.588, 20.472], [0.513, 9.136, 16.207], [0.052, 2.225, 12.764], [7.53, 1.977, 19.972], [5.611, 4.159, 21.248], [6.655, 5.066, 16.002], [5.761, 7.14, 17.576], [1.153, 0.644, 16.443]]}, "structure_after_r2SCAN": {"cell_angstrom": [10.5, 10.5, 31.0], "elements": "O O O O Si O O Si Si Si O O Si O O O O Si Si O O O O O Si Si O Si O O O O O Si Si Si O Si Si Si Si O O O O O O Si O O O O O O O O O O Si Si Si O O Si O O Si O O O Si O O O Hf O O Hf O O O Hf O O Hf O Hf Hf O O O O Hf Hf Hf O O O Hf Hf O O O O O O O Hf Hf Hf Hf O O Hf Hf O O O O Hf O O Hf Hf O Hf O Hf O O O Hf O O O O O O Hf O O O O O O O Tc O Tc O Yb O Tc O Yb O O Tc O O O O O Yb O O O O O O O Yb", "tags": "0100101111100111011011101001101010000000011100100110101000010000011011102121121212222122211211122112222222111111122211111211211212121212222212111111111111111111111111111111", "positions_angstrom": [[6.782, 2.084, 7.571], [9.552, 8.492, 10.654], [2.41, 1.189, 8.368], [6.141, 0.869, 5.331], [1.522, 6.602, 12.052], [6.708, 7.78, 6.6], [5.661, 7.28, 12.344], [0.074, 1.137, 13.642], [10.392, 5.24, 9.874], [6.471, 8.572, 11.745], [2.442, 3.124, 11.92], [4.824, 8.987, 5.452], [7.979, 6.825, 7.018], [4.971, 2.116, 12.058], [4.731, 6.067, 10.064], [1.03, 6.186, 10.566], [10.348, 5.186, 8.253], [2.296, 0.458, 9.792], [8.518, 7.449, 9.937], [9.706, 1.882, 7.974], [1.158, 1.274, 10.588], [4.649, 10.053, 16.743], [8.967, 5.925, 10.337], [5.014, 4.557, 7.768], [5.095, 0.77, 11.147], [10.426, 5.354, 6.638], [1.465, 5.712, 6.186], [0.969, 2.683, 11.382], [2.042, 9.391, 9.459], [2.702, 5.34, 8.464], [0.204, 3.753, 10.436], [10.083, 3.88, 6.081], [9.661, 1.291, 14.973], [9.359, 0.531, 8.808], [7.016, 2.098, 5.958], [4.957, 0.007, 6.06], [5.346, 5.989, 5.51], [6.513, 0.741, 8.428], [1.21, 9.049, 8.092], [5.143, 7.518, 6.119], [9.977, 2.309, 6.427], [7.022, 7.928, 10.351], [10.059, 10.254, 12.83], [0.772, 7.741, 12.818], [9.336, 6.486, 6.142], [7.905, 10.429, 8.447], [3.624, 0.555, 10.611], [2.366, 6.455, 7.337], [0.948, 1.643, 6.092], [5.461, 9.833, 11.773], [6.104, 1.101, 9.933], [7.331, 5.355, 7.207], [1.246, 5.206, 13.014], [8.602, 1.874, 5.618], [4.051, 3.567, 9.994], [1.222, 7.476, 7.882], [6.362, 3.542, 5.558], [3.753, 7.246, 6.983], [2.174, 0.802, 6.772], [4.571, 6.249, 11.694], [5.979, 4.816, 6.488], [10.334, 9.829, 8.367], [5.356, 10.391, 7.657], [4.13, 4.898, 9.085], [1.809, 9.721, 6.744], [3.111, 6.852, 12.006], [4.017, 3.368, 11.622], [3.577, 0.885, 5.952], [9.185, 0.556, 10.466], [4.595, 4.73, 12.311], [9.156, 9.809, 11.534], [8.545, 7.534, 8.338], [7.871, 6.33, 23.597], [8.403, 9.572, 17.152], [2.619, 7.449, 23.894], [2.68, 7.707, 21.823], [0.782, 6.422, 15.433], [9.621, 2.197, 23.895], [9.604, 2.745, 21.672], [7.869, 8.856, 23.405], [0.35, 10.546, 20.394], [4.369, 4.865, 24.994], [4.361, 3.609, 23.411], [6.12, 8.822, 25.357], [2.619, 2.2, 23.895], [7.808, 5.888, 18.166], [6.121, 7.448, 23.889], [4.369, 10.114, 24.992], [2.622, 6.015, 25.424], [4.705, 9.96, 19.328], [2.585, 2.343, 21.805], [0.866, 8.855, 23.408], [7.712, 8.963, 21.317], [1.071, 8.862, 21.318], [4.291, 3.537, 21.303], [6.123, 6.013, 25.418], [0.868, 3.606, 23.413], [8.135, 10.641, 20.267], [8.044, 7.644, 16.822], [6.121, 2.198, 23.894], [9.62, 3.57, 25.366], [2.617, 8.822, 25.363], [6.12, 0.762, 25.42], [2.621, 0.764, 25.422], [4.369, 1.083, 23.602], [7.869, 3.606, 23.41], [7.766, 7.922, 19.641], [9.579, 6.693, 19.632], [7.689, 3.789, 21.341], [9.61, 1.557, 19.852], [4.382, 8.764, 21.208], [9.898, 1.174, 17.906], [8.693, 7.728, 15.028], [0.87, 10.111, 24.993], [7.87, 10.11, 24.991], [9.621, 0.76, 25.422], [3.506, 1.798, 16.141], [2.78, 10.062, 21.108], [6.156, 7.586, 21.742], [6.186, 1.085, 20.021], [0.701, 7.968, 19.644], [7.87, 1.081, 23.604], [1.062, 3.845, 21.249], [6.408, 6.295, 19.743], [9.619, 8.819, 25.36], [2.455, 1.108, 19.897], [2.839, 4.514, 20.192], [7.872, 4.864, 24.99], [6.112, 2.365, 21.759], [9.619, 6.013, 25.42], [4.323, 2.053, 19.849], [0.87, 4.862, 24.997], [6.308, 1.272, 17.908], [6.119, 3.573, 25.362], [9.356, 4.739, 14.524], [0.87, 1.079, 23.602], [0.872, 6.328, 23.604], [2.619, 3.573, 25.367], [9.622, 7.447, 23.891], [4.361, 8.858, 23.408], [9.587, 7.943, 21.682], [4.369, 6.332, 23.603], [0.954, 2.508, 19.751], [8.078, 3.46, 17.006], [3.018, 8.128, 17.618], [5.598, 4.902, 18.37], [4.548, 8.691, 17.936], [1.164, 3.639, 15.509], [5.128, 1.354, 16.442], [2.025, 10.885, 18.168], [8.243, 1.072, 16.555], [9.792, 7.386, 17.72], [0.501, 4.95, 14.638], [7.813, 9.302, 12.343], [10.589, 9.422, 18.078], [5.572, 3.321, 16.31], [8.131, 5.586, 20.726], [6.698, 4.504, 17.003], [6.36, 1.036, 15.245], [2.809, 4.994, 21.612], [1.549, 0.87, 14.155], [5.966, 10.124, 21.436], [4.732, 7.521, 19.588], [10.463, 8.592, 14.527], [10.633, 5.191, 20.26], [0.745, 9.618, 16.144], [-0.022, 2.413, 12.637], [7.752, 2.594, 19.756], [5.831, 4.79, 21.011], [6.808, 5.728, 15.818], [5.944, 7.799, 17.326], [1.306, 1.15, 16.256]]}, "run_times": ["melt and quench of 2 cells with the learned potential PET-MAD, 64 runs (172 atoms): 3,918 to 6,129 s each on 4 vCPUs (AMD EPYC).", "r²SCAN relaxation in VASP, 125 runs (172 atoms): 1,512 to 23,569 s each on 16 vCPUs (AMD EPYC, Intel Xeon).", "HSE06 single point in VASP, 4 runs (172 atoms): 1,584 to 2,868 s each on 16 vCPUs (AMD EPYC).", "r²SCAN relaxation in VASP, with no result as it passed its time limit, 2 runs: 24,004 s each on 16 vCPUs (AMD EPYC)."]}